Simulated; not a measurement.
{"formula": "MnGaAl", "space_group": "Amm2", "property": "magnetic moments under pressure", "method": {"name": "r²SCAN, from cells of slightly less and more volume with the shape and atoms relaxed, at 0 K", "program": "dft", "known_error": "In our tests of r²SCAN on three strongly magnetic metals, the net moment's fall with pressure was within 12% of the measured one in two of them, but three times too small in YFe₂, and in 29 crystals whose d ln m/d ln V was 1 or more, another meta-GGA found no magnetic order in half, and typically differed by a factor of two in the rest."}, "notes": ["r²SCAN can give V, Cr or Mn moments that are too large, or that the real metal lacks, and may then make it far too soft. In one test, on ten metals in which a third or more of the atoms were of those elements and had at least 1 μB, three bulk moduli were 24 to 43% below the measured ones, and the rest within 18%.", "The remaining notes are on the crystal's structure and ground state.", "r²SCAN can give a metal moments that are too large, or that the real one lacks, and can choose the wrong order."], "caution": "The crystal's structure or ground state is in some doubt; see the notes after the results.", "structure": {"cell": {"a": 4.306, "b": 5.268, "c": 8.605}, "sites": [["Mn", "4d", 0, 0.2482, 0], ["Ga", "2a", 0, 0, 0.2515], ["Ga", "2b", 0.5, 0, 0.9934], ["Al", "2a", 0, 0, 0.7484], ["Al", "2b", 0.5, 0, 0.5031]], "relaxed_in": "r²SCAN", "starting_structure": "a calculated one from the Alexandria database"}, "values": {"log_moment_slope_with_log_volume": 1.51, "hydrostatic_bulk_modulus_GPa": 90.2}, "ground_state": {"method": "r²SCAN", "program": "dft", "energy_above_hull_meV_per_atom": 59, "magnetic_order": "antiferromagnetic"}, "notes_on_the_results": {"notes": ["With 2% less and more volume (steps of 0.02 in ln V), and the shape and atoms relaxed, in the same magnetic order, the pressure changes by +1.90 and −1.71 GPa, which is a bulk modulus of 90.2 GPa. Each 1% of volume changes a by 0.40%, b by 0.20% and c by 0.40%.", "The integral of the spin density's size, which is 0.95 μB per atom, changes by −2.97% when squeezed and by +3.07% when stretched, so d ln m/d ln V is 1.51.", "The remaining notes are on the crystal's structure and ground state.", "In its magnetic order, a distortion shifts atoms by up to 0.01 Å, which is averaged out in the structure that is given."]}, "run_times": {"this_property": ["r²SCAN relaxation in a fixed cell, 6 runs (24 atoms, 240 k-points, spin-polarised): from 69 s (1 step) to 2.1 min (3 steps) on 16 vCPUs (AMD EPYC), summing to 10 min."]}}